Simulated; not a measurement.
{"formula": "Ba2SrMg", "space_group": "P4mm", "property": "optical response and colour of a metal", "method": {"name": "r²SCAN", "program": "dft", "known_error": "In our tests on 21 metals, its reflectance near 633 nm missed the measured one by 4 percentage points in the median, but by 19 to 28 in copper, TiN and AuAl₂, and in an earlier test by 38 in VN."}, "notes": ["The spectrum is that of independent particles, without local fields or spin–orbit coupling. The free electrons' damping isn't calculated, but taken as 0.1 eV. The transitions between bands are smeared by 0.1 eV, and their lifetimes, which would smooth peaks and dips, are left out.", "A reflectance is a flat surface's at normal incidence, and the colour is that of its mirror reflection in daylight. They and ε are means over polarisations. The film is free-standing and has that mean ε, and the sunlight is AM1.5G. The sphere is far smaller than the wavelength, and a value for a range is a mean over photon energy.", "These are the figures of the magnetic order that is given, and can change much with that order. The plasma energy and colour can be far off if the moments are false.", "The lowest plasmon is taken as the first energy at which ε₁ rises through zero with an ε₂ under 2, or under 5 if that zero is sharp. The strongest peak of energy loss can lie far higher."], "caution": "The crystal's structure or ground state is in some doubt; see the notes after the results.", "structure": {"cell": {"a": 4.358, "c": 11.042}, "sites": [["Ba", "1a", 0, 0, 0], ["Ba", "1b", 0.5, 0.5, 0.3252], ["Sr", "1a", 0, 0, 0.6299], ["Mg", "1b", 0.5, 0.5, 0.8028]], "relaxed_in": "r²SCAN", "starting_structure": "a calculated one from the Alexandria database"}, "values": {"unscreened_plasma_energy_of_free_electrons_eV": 2.17, "least_unscreened_plasma_energy_over_polarisations_eV": 1.26, "polarisation_of_plasmon_and_onset": "across c", "lowest_plasmon_eV": 7.3, "interband_onset_eV": null, "reflectance_percent": {"450 nm": 49, "550 nm": 53, "633 nm": 59, "650 nm": 60}, "permittivity_at_633_nm": {"ε1": -6.0, "ε2": 8.3}, "interband_ε2": {"0.5 eV": 46, "0.75 eV": 41, "1 eV": 25, "1.25 eV": 20, "1.5 eV": 15, "2 eV": 7.9, "3 eV": 4.3, "5 eV": 1.5}, "plasmonic_quality_−ε1/ε2_at_633_nm": 0.72, "colour_CIELAB": {"L*": 78, "a*": 4, "b*": 5, "C*": 7}, "sunlight_absorbed_by_an_opaque_piece_percent": 42, "daylight_through_a_10_nm_film_percent": 51, "width_of_hyperbolic_range_eV": 0.0, "absorption_of_a_small_sphere_in_water_um2_per_um3": {"400 to 700 nm": 45, "700 to 1350 nm": 8.3}, "mean_interband_ε2_from_800_to_2500_nm": 28}, "ground_state": {"method": "r²SCAN", "program": "dft", "energy_above_hull_meV_per_atom": 32, "magnetic_order": "ferromagnetic", "kind_of_order_is_decided_in_this_method": false}, "notes_on_the_results": {"notes": ["The free electrons' plasma energy is 2.17 eV (2.5 across c and 1.3 along c). The plasmon is given for light polarised across c, where the crystal conducts best. That polarisation's ε₁ first rises through zero at 0.36 eV, but with an ε₂ of 60 that is too damped to count as a plasmon. The lowest zero that is sharp, or has little loss, is the plasmon at 7.30 eV. By axis, the lowest plasmons are: 7.30 eV (a zero at 0.36 eV is too damped) across c and 7.47 eV (a zero at 0.14 eV is too damped) along c.", "Up to 8 eV, the mean ε₂ of the transitions between bands has a local peak of 48 at 0.6 eV. For light polarised across c, the ε₂ of the transitions between bands is already over 1 at 0.3 eV, the lowest energy that is looked at, so no onset is given. A clear window, in which it stays under 1 just above the plasmon, is looked for only where the plasmon lies under 5 eV.", "At 633 nm, depending on the polarisation, it reflects 60% across c and 57% along c, a contrast of 4 points by the unrounded values.", "Between 0.5 and 5 eV, a small sphere of it in water absorbs with its most prominent peak at 4.00 eV, where its cross-section for each volume is 120 μm² per μm³ and ε is −2.2 + 2.2i for the polarisation that absorbs most. The sphere's plasmon needs ε₁ near −3.5 and a small ε₂.", "From 0.57 eV to 1.02 eV, ε₁ is negative for one polarisation and positive for another, and that is the widest of several such stretches. But to count as hyperbolic it has to be larger in size than ε₂ in both, and no such range is 0.05 eV wide. Within that stretch it comes nearest at 0.71 eV, where ε is −9.7 + 46i across c and 9.6 + 42i along c.", "The remaining notes are on the crystal's structure and ground state.", "Another structure of this formula, one from Alexandria in space group P4/mmm, lies 6 meV per atom below the crystal.", "The magnetic order is undecided, since a rougher run with opposed spins, which are slight within the atomic spheres, ended near or below parallel spins and wasn't followed up. DFT often gives a metal weak moments that the real one lacks, so this one's may not be real."]}, "run_times": {"this_property": ["r²SCAN single point with independent-particle optics (4 atoms, 968 k-points, 484-point k-mesh for the optics, 91 bands, k·p interpolation between the k-points, spin-polarised): 2.4 min on 4 vCPUs (AMD EPYC)."]}}